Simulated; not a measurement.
{"formula": "CaAu6Al3", "space_group": "P1", "property": "Mössbauer parameters", "of": {"nucleus": "197Au"}, "method": {"name": "r²SCAN", "program": "dft", "known_error": "Those of linear gold(I) were 11 to 38% too small, and those of square-planar gold(III) up to 1.9 mm/s off, most of all where the measured one is near zero."}, "notes": ["Spin–orbit coupling is left out, which can move the gradients at and beside Au. In our tests it moved some heavy elements' by next to nothing, and Bi's in Bi₂Se₃ by over half.", "Where the asymmetry is near 1, the signs and Vzz's axis say little.", "The line was fitted to shifts from −1.47 to +2.45 mm/s, so one outside that range may be further off."], "values": {"sites": {"Au1": {"isomer_shift_mm_per_s": null, "quadrupole_splitting_mm_per_s": 2.52, "Vzz_1e21_V_per_m2": 23.7, "asymmetry": 0.17, "Vzz_axis": "at 72° to its shortest bond (to Al)"}, "Au2": {"isomer_shift_mm_per_s": null, "quadrupole_splitting_mm_per_s": 1.02, "Vzz_1e21_V_per_m2": 9.15, "asymmetry": 0.55, "Vzz_axis": "at 71° to its shortest bond (to Al)"}, "Au3": {"isomer_shift_mm_per_s": null, "quadrupole_splitting_mm_per_s": -1.34, "Vzz_1e21_V_per_m2": -11.2, "asymmetry": 0.9, "Vzz_axis": "at 41° to its shortest bond (to Al)"}, "Au4": {"isomer_shift_mm_per_s": null, "quadrupole_splitting_mm_per_s": 0.95, "Vzz_1e21_V_per_m2": 8.89, "asymmetry": 0.12, "Vzz_axis": "at 87° to its shortest bond (to Al)"}, "Au5": {"isomer_shift_mm_per_s": null, "quadrupole_splitting_mm_per_s": -1.11, "Vzz_1e21_V_per_m2": -10.1, "asymmetry": 0.45, "Vzz_axis": "towards a neighbouring Au"}, "Au6": {"isomer_shift_mm_per_s": null, "quadrupole_splitting_mm_per_s": 1.88, "Vzz_1e21_V_per_m2": 17.3, "asymmetry": 0.36, "Vzz_axis": "at 79° to its shortest bond (to Al)"}}}, "structure": {"cell": {"a": 6.136, "b": 6.138, "c": 6.107, "alpha": 106.02, "beta": 104.05, "gamma": 110.28}, "sites": [["Ca", "1a", 0, 0, 0], ["Au", "1a", 0.0323, 0.1431, 0.5341], ["Au", "1a", 0.4464, 0.6783, 0.6825], ["Au", "1a", 0.4842, 0.3488, 0.9517], ["Au", "1a", 0.5269, 0.0033, 0.1726], ["Au", "1a", 0.7646, 0.4338, 0.6397], ["Au", "1a", 0.975, 0.4988, 0.2759], ["Al", "1a", 0.1832, 0.5547, 0.9724], ["Al", "1a", 0.3527, 0.9738, 0.5126], ["Al", "1a", 0.6689, 0.7064, 0.379]], "relaxed_in": "r²SCAN", "starting_structure": "a calculated one from the Alexandria database"}, "ground_state": {"method": "r²SCAN", "program": "dft", "energy_above_hull_meV_per_atom": 84, "magnetic_order": "none"}, "notes_on_the_results": {"notes": ["The parameters are for atoms at rest. Velocities are for the γ ray of 77.3 keV. The splitting has the sign of eQVzz, for the ground level's tabulated quadrupole moment Q of +547 mb (Stone, IAEA, INDC(NDS)-0833, 2021). A site's number counts its element's sites in the structure's order.", "At Au1 the isomer shift comes out as +4.25 mm/s.", "At Au2 the isomer shift comes out as +3.92 mm/s.", "At Au3 the isomer shift comes out as +3.31 mm/s.", "At Au4 the isomer shift comes out as +3.74 mm/s.", "At Au5 the isomer shift comes out as +3.44 mm/s.", "At Au6 the isomer shift comes out as +3.71 mm/s.", "By Löwdin's projections in the DFT code, Au1's d orbitals hold 9.65 electrons, and dxy + dx²−y² − (dxz + dyz)/2 − dz² is −0.04, with z along the axis of Vzz; Au3's d orbitals hold 9.65 electrons, and dxy + dx²−y² − (dxz + dyz)/2 − dz² is +0.03, with z along the axis of Vzz; Au6's d orbitals hold 9.67 electrons, and dxy + dx²−y² − (dxz + dyz)/2 − dz² is −0.01, with z along the axis of Vzz. These counts move charge from anions to cations, so they compare only between sites with like neighbours, and to about 0.03 electron. A positive imbalance makes Vzz more positive, but uneven p orbitals, which aren't counted, often outweigh it.", "The isomer shift is against a source in Pt, from the density at the nucleus by a straight line that is fitted to the measured shifts of 12 sites. It misses those by nearly a fifth of their range, so the shift isn't given as a value."]}, "run_times": {"this_property": ["r²SCAN single point with electric field gradients (10 atoms, 2,352 k-points): 2.4 min on 16 vCPUs (Intel Xeon).", "r²SCAN single point with electric field gradients on a coarser k-mesh as a check (10 atoms, 1,089 k-points): 4.2 min on 16 vCPUs (Intel Xeon).", "r²SCAN single point (10 atoms, 504 k-points): 41 s on 16 vCPUs (AMD EPYC).", "Together these used 1.9 vCPU-hours."]}}